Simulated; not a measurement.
{"formula": "Na2CdSnSe4", "space_group": "I-4", "property": "spin–orbit splittings at the band edges", "method": {"name": "r²SCAN with spin–orbit coupling", "program": "dft", "known_error": "In our tests on 11 semiconductors with no atom heavier than tellurium, r²SCAN's split-off energies were typically 5% under the measured ones (in Carrier and Wei, arXiv:cond-mat/0403409), while its gaps are usually too narrow, and its spin splittings have had only one test against measurement (Sakano et al., arXiv:1205.3005)."}, "notes": ["The bands, and so the gap, were made self-consistent with spin–orbit coupling, with no atom moved.", "Coordinates of k are in the reciprocal axes of the conventional cell.", "The remaining notes are on the crystal's structure and ground state.", "The gap in r²SCAN+rVV10 is typically 20 to 30% too narrow, by our tests."], "caution": "Some of these results are doubtful; see the notes after them.", "structure": {"cell": {"a": 6.851, "c": 10.051}, "sites": [["Na", "2a", 0, 0, 0], ["Na", "2c", 0, 0.5, 0.25], ["Cd", "2b", 0, 0, 0.5], ["Sn", "2d", 0, 0.5, 0.75], ["Se", "8g", 0.2142, 0.2644, 0.6223]], "relaxed_in": "r²SCAN+rVV10", "starting_structure": "a calculated one, made by putting other elements into a structure from the Materials Project or the Crystallography Open Database and relaxing it with the learned potential PET-OMat"}, "values": {"r²SCAN_gap_without_the_coupling_eV": 1.82, "r²SCAN_gap_with_the_coupling_eV": 1.77, "valence_top_at": "near k = (0.02, 0, 0)", "conduction_bottom_at": "Γ", "valence_spin_splitting_meV": 6, "valence_spin_splitting_coefficient_α_eV_Å": 0.16, "conduction_spin_splitting_meV": 0, "conduction_spin_splitting_coefficient_α_eV_Å": "under 0.05"}, "ground_state": {"method": "r²SCAN+rVV10", "program": "dft", "energy_above_hull_meV_per_atom": 34, "magnetic_order": "none"}, "notes_on_the_results": {"notes": ["Without the coupling, the valence edge at Γ has three levels within 419 meV. With it, the second pair of levels there lies 349 meV lower than the first, and the third 636 meV lower. The closest fit to one threefold level has a split-off energy of 358 meV. That doesn't count as a value, since levels so far apart may be unrelated, and fit by chance.", "Without the coupling, the conduction edge isn't a threefold level that lies clear of the other bands, so it gets no split-off energy.", "Spins at the valence edge: the band's two branches lie 6.2 meV apart. The edge lies 0.019 Å⁻¹ from Γ, where time reversal makes them meet, and 1.5 meV higher than the band there. Near Γ they part by 2αk, with a linear coefficient α of 0.16 eV Å across [0 0 1] and next to nothing along it. The spins turn the opposite way to k as k goes round the point, in Dresselhaus's pattern. Their component along any one axis makes up at most 50% of their squared length, with each direction of k weighted by its splitting squared. Rashba's pattern makes up 0% of the spins' squared length, with the same weights.", "Spins at the conduction edge: the band's two branches lie within 1 meV of each other. Near Γ they have no splitting that is linear in k, or one with a coefficient under 0.05 eV Å. The fit gives about 0.010, which is too small to be resolved here."]}, "run_times": {"this_property": ["r²SCAN single point, 2 runs (8 atoms): 12 s (4×4×4 k-mesh) and 21 s (200 k-points) on 4 vCPUs (Intel Xeon).", "r²SCAN single point with band energies, 2 runs (8 atoms, 4×4×4 k-mesh): 12 s (bands at 3 k-points) and 27 s (bands at 41 k-points) on 4 vCPUs (Intel Xeon).", "r²SCAN+SOC single point with band energies (8 atoms, 4×4×4 k-mesh, with a search for the band edges over many further k-points): 53 s on 16 vCPUs (Intel Xeon).", "Together these used 19 vCPU-minutes."]}}